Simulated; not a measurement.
{"formula": "BaTb2O4", "space_group": "Pnma", "property": "electric field gradients and quadrupole couplings", "method": {"name": "r²SCAN", "program": "our DFT code", "known_error": "In our tests on 74 crystals, 83 quadrupole couplings of various elements lay typically 10% from the measured ones, and within 25% four times in five, though small ones can be far off."}, "notes": ["The gradients are for atoms at rest. Vzz is the tensor's principal value of largest size. A coupling is the size of eQVzz/h, for the isotope's tabulated quadrupole moment Q (Stone, IAEA, INDC(NDS)-0833, 2021). A site's number counts its element's sites in the structure's order.", "Any hyperfine field from the 4f moments of Tb is left out.", "The remaining notes are on the crystal's structure and ground state.", "Tb is calculated as trivalent, with its 4f electrons held in the core, so their moment and levels are left out. Its PAW file is pslibrary's, regenerated with an added f projector that was set by agreement with VASP.", "Tb's filled 4f level can really lie above the anions' bands, and narrow the gap greatly.", "The gap in r²SCAN is usually too narrow, unless a real 4f level lies inside it."], "caution": "Some of these results are doubtful; see the notes after them.", "values": {"sites": {"Ba": {"Vzz_1e21_V_per_m2": -9.41, "asymmetry": 0.22, "isotope": "137Ba", "quadrupole_coupling_size_MHz": 53.7, "highest_NQR_line_MHz": 27.1}, "Tb1": {"Vzz_1e21_V_per_m2": null}, "Tb2": {"Vzz_1e21_V_per_m2": null}, "O1": {"Vzz_1e21_V_per_m2": -1.26, "asymmetry": 0.36, "Vzz_axis": "towards a neighbouring Tb", "isotope": "17O", "quadrupole_coupling_size_MHz": 0.779, "highest_NQR_line_MHz": 0.228}, "O2": {"Vzz_1e21_V_per_m2": 1.67, "asymmetry": 0.87, "Vzz_axis": "along c", "isotope": "17O", "quadrupole_coupling_size_MHz": 1.04, "highest_NQR_line_MHz": 0.28}, "O3": {"Vzz_1e21_V_per_m2": 0.27, "asymmetry": 0.67, "Vzz_axis": "along b", "isotope": "17O", "quadrupole_coupling_size_MHz": 0.169, "highest_NQR_line_MHz": 0.047}, "O4": {"Vzz_1e21_V_per_m2": 1.98, "asymmetry": 0.29, "Vzz_axis": "at 90° to its shortest bond (to Tb)", "isotope": "17O", "quadrupole_coupling_size_MHz": 1.23, "highest_NQR_line_MHz": 0.362}}}, "structure": {"cell": {"a": 10.44, "b": 3.476, "c": 12.169}, "sites": [["Ba", "4c", 0.2473, 0.25, 0.1487], ["Tb", "4c", 0.0749, 0.25, 0.3889], ["Tb", "4c", 0.0775, 0.25, 0.8904], ["O", "4c", 0.0706, 0.25, 0.5747], ["O", "4c", 0.29, 0.25, 0.8391], ["O", "4c", 0.3831, 0.25, 0.5183], ["O", "4c", 0.482, 0.25, 0.2827]], "relaxed_in": "r²SCAN", "starting_structure": "a calculated one from the Materials Project"}, "ground_state": {"method": "r²SCAN", "program": "our DFT code", "energy_above_hull_meV_per_atom": 0, "magnetic_order_without_4f_moments": "none"}, "notes_on_the_results": {"notes": ["In 10²¹ V/m², Vzz comes out as +13.2 (asymmetry 0.10) at Tb1 and +9.22 (asymmetry 0.92) at Tb2. That isn't given as a value, since the 4f electrons are frozen as a round shell, which leaves out their own gradient.", "By Löwdin's projections, O1's p orbital along the axis of Vzz holds 1.68 electrons, and the two across it 1.66 each on average; O2's p orbital along the axis of Vzz holds 1.66 electrons, and the two across it 1.67 each on average; O4's p orbital along the axis of Vzz holds 1.65 electrons, and the two across it 1.67 each on average. These counts move charge from anions to cations, so they compare only between sites with like neighbours, and to about 0.03 electron. In our tests an imbalance of under 0.2 electron followed the gradient poorly.", "Where the asymmetry is near 1, Vzz's sign and axis say little.", "The remaining notes are on the crystal's structure and ground state.", "Learned potentials relaxed some other structures of this formula and put them higher, and DFT didn't calculate them, so one may still be lower."]}, "run_times": {"this_property": ["Our DFT code, r²SCAN single point with electric field gradients (28 atoms, 108 k-points): 12 s on 16 vCPUs (AMD EPYC).", "Our DFT code, r²SCAN single point (28 atoms, 108 k-points): 22 s on 16 vCPUs (AMD EPYC).", "Together these used 9.1 vCPU-minutes."]}}